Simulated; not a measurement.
{"formula": "Ta8Tc", "space_group": "I4/mmm", "property": "relaxed structure and formation energy", "method": {"name": "r²SCAN", "program": "dft", "known_error": "On alloys and other crystals with few anions or none in our tests, it missed measured formation enthalpies by 0.05 eV per atom and volumes by 1.5% on average. Its competing phases and elements may have used any of our builds. Put on one zero, their energies agreed within 0.13 meV per atom in nine of ten, but about one magnetic run in fifty ended in another state."}, "notes": ["A learned potential took the relaxation's first steps, and DFT finished it. No distortion of lower symmetry was looked for, except any that an order of spins or orbitals brings, so the crystal may be unstable against one.", "The values with spin–orbit coupling rest on a further run, with no atom moved. All the others leave it out.", "The hull is built from a list of measured and predicted phases of these elements, in the same method. Most of those were relaxed by a learned potential and then loosely by DFT, which in a few left the potential's cell as it was.", "In our tests the cohesive energies of 22 transition metals missed by 0.4 eV per atom on average, and a compound carries its elements' errors in proportion.", "The density takes Tc's mass number as 98.", "The states at the Fermi level are averaged over about 0.1 eV.", "A label such as Ta1 counts that element's sites, in the structure's order.", "The formation energy is relative to bcc Ta and hcp Tc.", "Our list of phases has no other structure of this formula, so none was compared.", "Technetium has no stable isotope, so this crystal is radioactive."], "values": {"formation_energy_eV_per_atom": -0.13, "energy_above_hull_meV_per_atom": 25, "cohesive_energy_eV_per_atom": 7.9, "band_gap_eV": 0.0, "states_at_fermi_level_per_eV_per_atom": 0.91, "unenhanced_sommerfeld_coefficient_mJ_per_K2_per_mol_of_atoms": 2.14, "density_g_per_cm3": 16.25, "volume_Å3_per_atom": 17.55, "magnetic_order": "none", "formation_energy_with_spin_orbit_eV_per_atom": -0.134, "band_gap_with_spin_orbit_eV": 0.0, "states_at_fermi_level_with_spin_orbit_per_eV_per_atom": 0.92, "dimensions_of_bonding": 3, "is_polar": false, "nearest_neighbours_Å": {"Ta–Tc": 2.78, "Ta–Ta": 2.82}, "neighbours": {"Ta1": "2 Tc at 2.78 Å and 12 Ta at 2.84 to 3.34 Å", "Ta2": "13 Ta (8 at 2.82 to 2.84 and 5 at 3.25 to 3.34 Å) and 1 Tc at 3.30 Å", "Tc": "12 Ta (8 at 2.78 and 4 at 3.30 Å) and 2 Tc at 3.25 Å"}, "lowest_mixture_of_other_formulas": [{"formula": "Ta", "space_group": "P-42_1m", "share_of_atoms": 0.667, "formation_energy_eV_per_atom": -0.01, "lies_below_the_elements_reference": true, "structure_is_from": "the Materials Project"}, {"formula": "Ta2Tc", "space_group": "I4/mmm", "share_of_atoms": 0.333, "formation_energy_eV_per_atom": -0.446, "structure_is_from": "Alexandria"}], "energy_above_that_mixture_meV_per_atom": 25}, "structure": {"cell": {"a": 9.866, "c": 3.246}, "sites": [["Ta", "8h", 0.3381, 0.3381, 0], ["Ta", "8i", 0.3346, 0, 0], ["Tc", "2a", 0, 0, 0]], "relaxed_in": "r²SCAN", "before_relaxation": {"source": "a calculated one from the Alexandria database", "space_group": "I4/mmm", "cell": {"a": 9.903, "c": 3.26}, "sites": [["Ta", "8h", 0.3377, 0.3377, 0], ["Ta", "8i", 0.3339, 0, 0], ["Tc", "2a", 0, 0, 0]]}}, "notes_on_the_results": {"notes": ["The relaxed crystal is itself among the listed phases, one from Alexandria.", "No lower state came from starting with parallel or opposed spins."]}, "run_times": {"relaxation_and_ground_state": ["The learned potential PET-MAD, first guess at the structure, which DFT may not use (9 atoms): 13 s on 4 vCPUs (Intel Xeon).", "r²SCAN single point, 17 runs: from 8 s (9 atoms, 192 k-points, light settings) to 39 s (9 atoms, 192 k-points, spin-polarised, light settings) on 4 vCPUs (Intel Xeon), summing to 5.6 min.", "r²SCAN single point (18 atoms, 96 k-points, spin-polarised, light settings): 11 s on 16 vCPUs (Intel Xeon).", "r²SCAN relaxation (9 atoms, 375 k-points, 5 steps): 7 s on 16 vCPUs (Intel Xeon).", "r²SCAN single point with band energies (9 atoms, 375 k-points, bands at 134 k-points): 9 s on 16 vCPUs (Intel Xeon).", "r²SCAN single point with density of states (9 atoms, 135 k-points, 1,080-point k-mesh for the density of states): 15 s on 4 vCPUs (Intel Xeon).", "r²SCAN+SOC single point with density of states (9 atoms, 135 k-points, 1,080-point k-mesh for the density of states): 27 s on 16 vCPUs (Intel Xeon).", "Together these used 39 vCPU-minutes."]}}